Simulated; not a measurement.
{"formula": "Ba3Rh2Ga9", "space_group": "Immm", "property": "plasma frequency and Fermi velocity", "method": {"name": "r²SCAN", "program": "The DFT code and BoltzTraP2 26.3.1", "known_error": "In our tests on 28 metals, its plasma frequencies missed the measured ones by 13% in the median and were mostly too high, most of all in the magnets Fe and FeSn, at 1.7 and 2.6 times the measured."}, "notes": ["BoltzTraP2 interpolated the bands from 282 irreducible k-points. The sums over the Fermi surface are at 300 K, without spin–orbit coupling. The plasma frequency is Drude's, unscreened. All electrons are taken to have one mean free path λ, which isn't calculated. Correlations that make electrons heavier are left out."], "structure": {"cell": {"a": 4.355, "b": 11.417, "c": 12.711}, "sites": [["Ba", "2a", 0, 0, 0], ["Ba", "4i", 0, 0, 0.302], ["Rh", "4h", 0, 0.228, 0.5], ["Ga", "2d", 0.5, 0, 0.5], ["Ga", "8l", 0, 0.2946, 0.1092], ["Ga", "8l", 0, 0.3188, 0.3228]], "relaxed_in": "r²SCAN", "starting_structure": "a calculated one from the Alexandria database"}, "values": {"plasma_frequency_eV": 2.83, "rms_fermi_velocity_1e5_m_per_s": 4.43, "resistivity_times_mean_free_path_1e-16_ohm_m2": 29.0, "lowest_plasma_frequency_eV": 1.92, "highest_plasma_frequency_eV": 3.65, "resistivity_times_mean_free_path_along_best_axis_1e-16_ohm_m2": 19.0, "resistivity_times_mean_free_path_along_worst_axis_1e-16_ohm_m2": 57.7}, "ground_state": {"method": "r²SCAN", "program": "dft", "energy_above_hull_meV_per_atom": 101, "magnetic_order": "none"}, "notes_on_the_results": {"notes": ["The plasma frequency is 3.65 eV along a, 2.66 along b and 1.92 along c, with a root mean square of 2.83. On their own k-mesh, these sums have 0.35 states per eV and atom at the Fermi level.", "The resistivity times λ is 19.0 × 10⁻¹⁶ Ω m² along a, 29.6 along b and 57.7 along c, with a harmonic mean of 29.0."]}, "run_times": {"this_property": ["r²SCAN single point with band energies, 5 runs (14 atoms, 135 k-points): from 10 s (bands at 54 k-points) to 33 s (bands at 320 k-points) on 16 vCPUs (AMD EPYC), summing to 1.8 min.", "BoltzTraP2, band interpolation and Boltzmann transport, 3 runs (14 atoms, 6 bands): from 3 s (282 irreducible k-points) to 4 s (121 irreducible k-points) on 4 vCPUs (Intel Xeon), summing to 11 s.", "Together these used 29 vCPU-minutes."]}}